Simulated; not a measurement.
{"formula": "C6H14CuN2O5", "space_group": "C2/c", "property": "refractive index and optical absorption", "method": {"name": "r²SCAN+rVV10 by independent particles, moved to HSE06's gap, without excitons, local fields, phonons or spin–orbit coupling", "program": "dft", "known_error": "We have no test on magnets, and in our tests on 54 other crystals with direct gaps over 1.2 eV, it missed the refractive index measured below the gap by 3% on average."}, "notes": ["The onsets share the error of HSE06's gap. In our tests on nine magnetic oxides of copper, HSE06's gap was always wider than the measured one, by 1.4 eV on average.", "Coordinates of k are in the reciprocal axes of the conventional cell.", "The remaining notes are on the crystal's structure and ground state.", "r²SCAN binds monovalent Cu in oxides too weakly against divalent Cu and the metal, by about 0.1 eV for each Cu atom in our test against measurement. So it makes Cu₂O unstable against CuO and Cu, though the real one is stable.", "Without a U, the gap in r²SCAN+rVV10 of a compound with moments on an open d shell can be several times too narrow.", "r²SCAN+rVV10 can choose the wrong magnetic order, or give one to a crystal that really has none."], "caution": "Some of these results are doubtful; see the notes after them.", "values": {"refractive_index_at_long_wavelengths": 1.58, "electronic_permittivity": 2.5, "refractive_index_at_589_nm": 1.6, "refractive_index_at_589_nm_by_polarisation": {"along c": 1.54, "along b": 1.56, "perpendicular to the bc plane": 1.68}, "birefringence_at_long_wavelengths": 0.13, "birefringence_at_589_nm": 0.14, "abbe_number": 60, "onset_of_direct_absorption_at_1_per_μm_eV": 5.72, "onset_above_band_gap_eV": 1.45, "onset_of_direct_absorption_at_10_per_μm_eV": 5.81, "direct_absorption_at_589_nm_per_μm": 0, "efficiency_of_an_ideal_solar_cell_0.5_μm_thick_by_direct_absorption_percent": 0.0}, "structure": {"cell": {"a": 11.906, "b": 9.45, "c": 8.599, "beta": 108.93}, "sites": [["N", "8f", 0.1485, 0.0908, 0.4935], ["H", "8f", 0.0685, 0.2119, 0.7702], ["H", "8f", 0.0697, 0.4502, 0.8869], ["H", "8f", 0.1179, 0.4053, 0.2932], ["H", "8f", 0.1154, 0.3917, 0.4983], ["H", "8f", 0.1348, 0.1358, 0.3807], ["H", "8f", 0.174, 0.1675, 0.5821], ["H", "8f", 0.2288, 0.0751, 0.9101], ["Cu", "4a", 0, 0, 0], ["C", "8f", 0.1329, 0.4626, 0.4087], ["C", "8f", 0.2155, 0.1305, 0.1398], ["C", "8f", 0.2412, 0.0194, 0.0261], ["O", "4e", 0, 0.851, 0.25], ["O", "8f", 0.1092, 0.1371, 0.1436], ["O", "8f", 0.2041, 0.2896, 0.7776]], "relaxed_in": "r²SCAN+rVV10", "starting_structure": "a measured one from the Crystallography Open Database"}, "ground_state": {"method": "r²SCAN+rVV10", "program": "dft", "energy_above_hull_meV_per_atom": 103, "magnetic_order": "antiferromagnetic", "kind_of_order_is_decided_in_this_method": false}, "notes_on_the_results": {"notes": ["Every transition is moved up by 2.36 eV, which makes the least direct gap 4.28 eV, as in HSE06. That is also its band gap, to within 0.02 eV.", "The transition across r²SCAN+rVV10's least direct gap, at the zone-boundary point k = (0.5, 0.5, 0), is forbidden or nearly so: its Kane energy 2|p|²/m is under 0.01 eV. No transition at that point up to 3.0 eV higher has a mean Kane energy of 1 eV.", "Direct absorption that is under 1 per μm, but can still matter in a thick piece, begins at the least direct gap of 4.28 eV.", "Some polarisation reaches 1 per μm at 4.31 eV, and each has done so by 5.76 eV. But they don't all reach it at once until 5.94 eV.", "Up to 11 eV, the mean ε₂, smoothed by 0.1 eV, has 6 peaks, of which the lowest in energy and the most prominent are 0.94 at 6.0 eV, 1.1 at 6.4 eV, 1.0 at 7.0 eV and 1.4 at 9.3 eV.", "The shift exceeds the gap that it corrects, so the strength of the absorption near the edge is uncertain. Where that absorption is strong, the index is uncertain too, even at long wavelengths. In a magnet one shift for all transitions is crude, and those within an ion's own shell, which colour many such crystals, are missing. Local fields, which are strong in a molecule or a molecular ion, would lower the index most along its bonds, and can halve the birefringence, though they hardly changed a carbonate's.", "The remaining notes are on the crystal's structure and ground state.", "The magnetic order is undecided, since the lowest states are too close to rank with confidence.", "The gap depends on the order: in r²SCAN+rVV10 and on the same k-points, another state, with a net moment of 1.0 μB per formula unit, has a gap that is 0.08 eV narrower."]}, "run_times": {"this_property": ["HSE06 single point with band energies (56 atoms, 18 k-points, bands at 6 k-points, spin-polarised): 74 s on 16 vCPUs (Intel Xeon).", "r²SCAN+rVV10 single point with independent-particle optics (56 atoms, 100 k-points, 218 bands, k·p interpolation between the k-points, spin-polarised): 1.9 min on 16 vCPUs (AMD EPYC).", "r²SCAN+rVV10 single point with independent-particle optics (56 atoms, 100 k-points, 1 k-point for the optics, 70 empty bands, spin-polarised): 2.0 min on 16 vCPUs (AMD EPYC).", "Together these used 82 vCPU-minutes."]}}